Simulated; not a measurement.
{"formula": "ScZrPdPt", "space_group": "F-43m", "property": "Bader charges", "method": {"name": "r²SCAN, with Bader's analysis of the density", "program": "our DFT code", "known_error": "In our tests on over 100 crystals, our DFT code's and VASP's mean charges of an element differed by 0.01 e in the median, and by about 0.3 e at most, in perchlorates, where our DFT code's match a calculation with all the electrons."}, "notes": ["A Bader charge is not an oxidation state: in a salt it's usually smaller, and in an alloy it also counts how the atoms share the space.", "Our own script averages the atoms' charges, and gives any maximum of the density on a bond between two like atoms of a non-metal or metalloid to those atoms.", "Electrons between the atoms, as in an electride, count as an atom's unless the density has a maximum there.", "The values leave out spin–orbit coupling."], "values": {"mean_charges_e": {"Sc": 1.64, "Zr": 1.68, "Pd": -1.32, "Pt": -1.99}, "mean_basin_volumes_Å3": {"Sc": 10.5, "Zr": 13.8, "Pd": 22.2, "Pt": 26.4}}, "structure": {"cell": {"a": 6.63}, "sites": [["Sc", "4a", 0, 0, 0], ["Zr", "4b", 0.5, 0.5, 0.5], ["Pd", "4c", 0.25, 0.25, 0.25], ["Pt", "4d", 0.75, 0.75, 0.75]], "relaxed_in": "r²SCAN", "starting_structure": "a calculated one from the Alexandria database"}, "ground_state": {"method": "r²SCAN", "program": "our DFT code", "energy_above_hull_meV_per_atom": 91, "magnetic_order": "none"}, "run_times": {"this_property": ["Our DFT code, r²SCAN single point with Bader charges (4 atoms, 14×14×14 k-mesh): 12 s on 4 vCPUs (AMD EPYC)."]}}